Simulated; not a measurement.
{"formula": "Na2MnGe2Se6", "space_group": "I4/mcm", "property": "relaxed structure and ground state", "method": {"name": "PBE", "program": "dft", "in_general": "The crystal is relaxed with density functional theory in a plane-wave PAW code, using PBE, a GGA functional, with spin. DFT starts from a learned potential's guess (PET-MAD or PET-OMat) where that lies near the starting structure, and from the starting structure too where the guess goes far. A few collinear magnetic orders are tried wherever a moment survives, and the relaxation keeps the starting symmetry unless such an order lowers it. All this is at 0 K, for perfectly ordered crystals, without zero-point energy, spin–orbit coupling, a Hubbard U or long-range dispersion forces."}, "values": {"volume_Å3_per_atom": 27.62, "density_g_per_cm3": 3.93, "formation_energy_eV_per_atom": -0.578, "band_gap_eV": 1.05, "least_direct_gap_eV": 1.09, "magnetic_order": "antiferromagnetic", "net_spin_moment_μB_per_formula_unit": 0.0, "largest_atomic_spin_moment_μB": 4.14}, "structure": {"cell": {"a": 7.963, "c": 19.168}, "sites": [["Na", "8f", 0, 0, 0.1193], ["Mn", "4b", 0, 0.5, 0.25], ["Ge", "8g", 0, 0.5, 0.0842], ["Se", "8h", 0.1619, 0.6619, 0], ["Se", "16l", 0.1673, 0.6673, 0.3403]], "relaxed_in": "PBE", "starting_structure": "a measured one from the Crystallography Open Database", "before_relaxation": {"space_group": "I4/mcm", "cell": {"a": 7.772, "c": 19.077}, "sites": [["Na", "8f", 0, 0, 0.113], ["Mn", "4b", 0, 0.5, 0.25], ["Ge", "8g", 0, 0.5, 0.0842], ["Se", "8h", 0.1624, 0.6624, 0], ["Se", "16l", 0.1705, 0.6705, 0.3423]]}}, "measured": ["Measured at 153 K: a = 7.772 Å and c = 19.077 Å (Zhou et al., Journal of Materials Chemistry C, 2016; COD 7235124). The relaxed volume is 5.5% larger. In the measured cell, the relaxed fractional coordinates put every atom within 0.12 Å of its measured place."], "notes_on_the_results": {"notes": ["Relaxed Na₂MnGe₂Se₆: space group I4/mcm, 22 atoms in the primitive cell, 27.62 Å³ per atom, 3.93 g/cm³", "Neighbours: Na has 4 Se at 3.06 Å [NaSe₄, all to one side, with angles of 86 and 151°]. Mn has 4 Se at 2.56 Å [MnSe₄ tetrahedron, angles 95 to 117°]. Ge has 4 Se (2 at 2.38 and 2 at 2.44 Å) [GeSe₄ tetrahedron, angles 97 to 114°]. Se1 has 2 Ge at 2.44 Å (83° apart). Se2 has 1 Ge at 2.38 Å, 1 Mn at 2.56 Å (Ge–Se–Mn 80°) and 2 Na at 3.06 Å. The shortest Mn–Ge distance is 3.18 Å and Ge–Ge 3.23 Å.", "DFT ends in this structure both from the starting structure and from a learned potential's guess.", "Formation energy: −0.578 eV per atom, from bcc Na (space group Im-3m), α-Mn (space group I-43m, taken as ferrimagnetic, unlike the real metal), Ge (space group Fd-3m) and trigonal Se (space group P3_121).", "Magnetism: antiferromagnetic, with no net moment. Spins are opposed in all of the Mn–Mn pairs at 5.63 Å and in none at 7.96 Å. The spins form alternating (100) layers, 4.0 Å apart. The moments within atomic spheres, whose radii are about 0.4 of each atom's shortest bond and so grow with it, are Mn ±4.14 μB.", "This is the lowest state found from seven collinear starts. On the structure relaxed from parallel spins, rougher runs with fewer k-points give the states these energies in meV per Mn, by the share of Mn–Mn pairs that are opposed: this order (all at 5.63 Å and none at 9.58 Å), −14.9; none at 5.63 Å and all at 9.58 Å, −10.6; half at 5.63 Å and half at 9.58 Å, −9.4; half at 5.63 Å and all at 9.58 Å, −8.9; parallel, 0. With the full k-points, and relaxed only where that promised a gain, this state lies 14.5 meV per Mn below parallel spins. Relaxing this order promised next to no gain, so its structure is the one to which the parallel start relaxed. The list leaves out further states, from −8.1 up.", "Band gap (PBE): 1.05 eV, indirect. The least direct gap is 1.09 eV. That is in the zone of the magnetic cell, which is twice as large as the crystal's primitive cell and folds its bands."]}, "run_times": {"this_calculation": ["PBE single point, 9 runs (22 atoms, spin-polarised): from 27 s (16 k-points) to 85 s (72 k-points) on 4 vCPUs (Intel Xeon), summing to 8.1 min.", "PBE single point, 6 runs (44 atoms, spin-polarised): from 17 s (16 k-points, light settings) to 55 s (32 k-points, light settings) on 16 vCPUs (Intel Xeon), summing to 2.8 min.", "PBE relaxation, 2 runs (22 atoms, spin-polarised): 9 s (16 k-points, 2 steps) and 24 s (32 k-points, 7 steps) on 16 vCPUs (Intel Xeon).", "PBE relaxation (22 atoms, 9 k-points, spin-polarised, 5 steps): 29 s on 4 vCPUs (Intel Xeon).", "PBE single point with band energies, 2 runs (44 atoms, 32 k-points, spin-polarised): 61 s (bands at 14 k-points) and 77 s (bands at 16 k-points) on 16 vCPUs (Intel Xeon).", "Together these used 2.1 vCPU-hours."]}}